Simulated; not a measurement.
{"material": "amorphous Mg₀.₆B₀.₄O₁.₂ on 4H-SiC", "family": "amorphous insulators on GaN and silicon carbide", "design": {"channel": "4H-SiC", "host": "Mg", "guest": "B", "share": 0.4, "nitrogen": 0}, "what": "one cell of amorphous Mg₀.₆B₀.₄O₁.₂", "formula": "Mg36B24O72", "method": "Quenched from the melt with the learned potential PET-MAD, which also gave the vibrations, and relaxed with its cell in r²SCAN (our DFT code). The gap with vibrations is from one snapshot, so its difference from the gap at rest is noisy. A gap is at Γ. It passes over one filled level for every 20 anions, and up to as many empty ones that are spread over fewer than ten atoms. The optical permittivity is from r²SCAN in VASP.", "check_against_measurements": {"summary": "Barriers for holes were compared with 18 photoemission values from three groups, mostly of simple oxides on GaN. A change of insulator within one group's values was 0.63 eV off, against 1.03 eV for predicting no change, but among the metal oxides alone it was hardly better than predicting no change. Barriers for electrons failed the same check (1.6 eV off, no better than no change), and oxynitrides, the interface's own dipole and the other properties are unchecked.", "properties": {"barrier for holes": {"bar": "missed, with an error in a change of 0.63 eV, where 0.5 was allowed and predicting no change gives 1.03", "least_change_taken_as_resolved": "0.65 eV"}}, "failed": {"barrier for electrons": "an error in a change of 1.63 eV, against a bar of 0.50 and 1.60 for predicting no change"}}, "known_limit": "Against 12 measured cases on GaN and SiC, ten of this method's conduction edges were within about 0.8 eV, as often high as low. MgO's was about 3 eV too low, and that of an oxide of Al and Ti 1.5 eV too high. So a change in the barrier for electrons between insulators was no better than predicting none.", "caveats": ["By our own rule, a cell is partly crystallised if its cations' strongest Bragg peak is over half a perfect crystal's. Glassy ones have 0.15 to 0.4 of it, and some lie between.", "The hybrid's gaps of these glasses can miss those of real films by about 2 eV either way. Silica's is 9.9 eV against a measured 8.9 (Afanas'ev and Stesmans, 2000), and MgO's barriers on GaN are 2.3 eV for holes and 0.1 for electrons, against a measured 1.2 and 2.8 (Supardan and colleagues, 2019)."], "quench_ps": 14.4, "partly_crystallised": false, "density_g_cm3": 2.544, "optical_permittivity_zz": 2.506, "gap_ev": {"r2scan": 4.312, "hse06": 5.462, "dielectric_dependent_pbe0": 7.695, "dielectric_dependent_pbe0_with_vibrations": 7.195}, "cations": {"B": {"anions_around": 3.125, "median_bond_angstrom": 1.382}, "Mg": {"anions_around": 4.972, "median_bond_angstrom": 2.043}}, "largest_force_left_ev_angstrom": 0.023, "structure_from_learned_potential": {"lattice_angstrom": [[11.434, 0.0, 0.0], [0.0, 11.434, 0.0], [0.0, 0.0, 11.434]], "sites_fractional": [["Mg", 0.5392, 0.1148, 0.1386], ["O", 0.3495, 0.598, 0.4016], ["B", 0.6857, 0.9826, 0.9431], ["O", 0.4344, 0.7308, 0.2223], ["O", 0.567, 0.994, 0.5762], ["O", 0.5613, 0.1909, 0.5026], ["Mg", 0.056, 0.1442, 0.8682], ["O", 0.7594, 0.3608, 0.4312], ["O", 0.1134, 0.7812, 0.1294], ["B", 0.0554, 0.0413, 0.1022], ["Mg", 0.1899, 0.8915, 0.2537], ["O", 0.9037, 0.815, 0.1254], ["B", 0.2915, 0.0376, 0.7763], ["Mg", 0.2466, 0.1721, 0.1828], ["Mg", 0.3085, 0.2575, 0.9096], ["B", 0.9766, 0.6539, 0.8105], ["B", 0.3177, 0.8606, 0.6436], ["O", 0.4175, 0.9451, 0.04], ["O", 0.5657, 0.2639, 0.2127], ["Mg", 0.5316, 0.8529, 0.1327], ["O", 0.3839, 0.711, 0.0196], ["B", 0.1186, 0.3769, 0.231], ["B", 0.3725, 0.6812, 0.1303], ["B", 0.4114, 0.0319, 0.9629], ["B", 0.051, 0.7308, 0.373], ["O", 0.0373, 0.051, 0.4472], ["O", 0.1327, 0.4647, 0.3095], ["Mg", 0.384, 0.8235, 0.893], ["O", 0.7091, 0.6383, 0.8938], ["O", 0.9109, 0.7005, 0.7121], ["O", 0.313, 0.5763, 0.1507], ["B", 0.0969, 0.2833, 0.6371], ["O", 0.5593, 0.6073, 0.4791], ["O", 0.0283, 0.8829, 0.5706], ["Mg", 0.8241, 0.965, 0.099], ["O", 0.8937, 0.2281, 0.351], ["O", 0.4427, 0.1387, 0.6645], ["O", 0.0577, 0.3158, 0.5295], ["O", 0.1864, 0.5639, 0.5245], ["Mg", 0.8316, 0.7066, 0.3611], ["B", 0.4645, 0.4313, 0.7881], ["Mg", 0.7289, 0.9831, 0.5096], ["Mg", 0.4744, 0.649, 0.7453], ["O", 0.6908, 0.2284, 0.7595], ["O", 0.9631, 0.7354, 0.9078], ["Mg", 0.5377, 0.1654, 0.8136], ["Mg", 0.1029, 0.7063, 0.5939], ["Mg", 0.1829, 0.3974, 0.4587], ["O", 0.0416, 0.188, 0.684], ["O", 0.6283, 0.0173, 0.8443], ["O", 0.9909, 0.6871, 0.2614], ["O", 0.2702, 0.8009, 0.5528], ["O", 0.4411, 0.1462, 0.9806], ["O", 0.1409, 0.0385, 0.1902], ["Mg", 0.3706, 0.7766, 0.4042], ["B", 0.5216, 0.1045, 0.579], ["Mg", 0.5952, 0.8768, 0.7126], ["O", 0.2233, 0.4235, 0.9382], ["O", 0.5575, 0.4656, 0.1357], ["O", 0.4339, 0.3164, 0.8075], ["O", 0.3466, 0.3401, 0.4804], ["Mg", 0.1107, 0.4526, 0.8074], ["O", 0.8247, 0.528, 0.0801], ["Mg", 0.9445, 0.1879, 0.5132], ["O", 0.7308, 0.4172, 0.6913], ["Mg", 0.9007, 0.4227, 0.9599], ["B", 0.8056, 0.4995, 0.1966], ["Mg", 0.465, 0.2538, 0.3766], ["O", 0.1111, 0.6444, 0.7646], ["Mg", 0.7943, 0.0693, 0.7316], ["Mg", 0.8209, 0.6986, 0.0202], ["O", 0.1857, 0.3449, 0.6918], ["O", 0.4145, 0.8242, 0.7008], ["B", 0.4159, 0.0073, 0.2896], ["O", 0.0597, 0.8616, 0.3635], ["O", 0.2033, 0.2433, 0.0392], ["O", 0.0391, 0.3198, 0.9296], ["O", 0.4525, 0.4762, 0.6779], ["O", 0.3833, 0.125, 0.2729], ["O", 0.2092, 0.8019, 0.8644], ["O", 0.8024, 0.8607, 0.4212], ["O", 0.9465, 0.0719, 0.1415], ["Mg", 0.3432, 0.5457, 0.9639], ["O", 0.7821, 0.9106, 0.9374], ["B", 0.6305, 0.7237, 0.9353], ["B", 0.0003, 0.7675, 0.1706], ["B", 0.5581, 0.3803, 0.2195], ["Mg", 0.7053, 0.27, 0.572], ["O", 0.1002, 0.4167, 0.1153], ["O", 0.1332, 0.2649, 0.2672], ["O", 0.6618, 0.0199, 0.0572], ["O", 0.6448, 0.7488, 0.0519], ["O", 0.7604, 0.5801, 0.2719], ["B", 0.2118, 0.6941, 0.8154], ["Mg", 0.6834, 0.5064, 0.4043], ["O", 0.2551, 0.9661, 0.6829], ["B", 0.8275, 0.3239, 0.3398], ["O", 0.6244, 0.6836, 0.6645], ["O", 0.8306, 0.3862, 0.2318], ["B", 0.2337, 0.6118, 0.4301], ["O", 0.7667, 0.8998, 0.6721], ["O", 0.8015, 0.1279, 0.5718], ["O", 0.55, 0.7725, 0.8632], ["B", 0.0365, 0.933, 0.4611], ["Mg", 0.8756, 0.8596, 0.8021], ["O", 0.0815, 0.013, 0.9913], ["O", 0.9556, 0.0135, 0.7911], ["B", 0.6449, 0.6475, 0.5535], ["O", 0.5305, 0.4241, 0.3352], ["O", 0.7588, 0.6342, 0.5166], ["Mg", 0.7739, 0.5838, 0.7303], ["O", 0.3113, 0.6311, 0.8119], ["O", 0.4967, 0.5036, 0.8796], ["Mg", 0.3516, 0.2889, 0.6464], ["Mg", 0.4333, 0.4882, 0.5077], ["Mg", 0.017, 0.136, 0.2887], ["Mg", 0.4525, 0.5587, 0.2637], ["Mg", 0.0828, 0.8455, 0.9652], ["O", 0.2308, 0.1321, 0.8084], ["Mg", 0.1464, 0.591, 0.1986], ["O", 0.987, 0.6894, 0.4648], ["B", 0.7232, 0.343, 0.7853], ["O", 0.9503, 0.5334, 0.835], ["O", 0.744, 0.3782, 0.8989], ["Mg", 0.8618, 0.789, 0.5688], ["B", 0.1405, 0.3475, 0.009], ["O", 0.5257, 0.9781, 0.2548], ["O", 0.1782, 0.695, 0.3557], ["O", 0.3785, 0.995, 0.8497], ["Mg", 0.0729, 0.0181, 0.6656], ["O", 0.3362, 0.9269, 0.3312], ["Mg", 0.6451, 0.4917, 0.9851]]}, "structure_after_r2scan": {"lattice_angstrom": [[11.459, 0.163, 0.012], [0.163, 11.2, -0.102], [0.012, -0.102, 11.631]], "sites_fractional": [["Mg", 0.5375, 0.108, 0.134], ["O", 0.3485, 0.6045, 0.3931], ["B", 0.6869, 0.9841, 0.9371], ["O", 0.4475, 0.7205, 0.2197], ["O", 0.5665, 0.9873, 0.5739], ["O", 0.5601, 0.1885, 0.5056], ["Mg", 0.0564, 0.1407, 0.8711], ["O", 0.7508, 0.3655, 0.4312], ["O", 0.1095, 0.7717, 0.1301], ["B", 0.051, 0.0381, 0.1099], ["Mg", 0.189, 0.8795, 0.2658], ["O", 0.9021, 0.814, 0.1192], ["B", 0.2882, 0.0356, 0.7829], ["Mg", 0.2459, 0.1608, 0.1839], ["Mg", 0.3111, 0.2627, 0.9098], ["B", 0.9783, 0.6454, 0.8106], ["B", 0.3315, 0.8678, 0.6355], ["O", 0.4257, 0.9746, 0.0547], ["O", 0.5693, 0.2545, 0.215], ["Mg", 0.5253, 0.8487, 0.1291], ["O", 0.3788, 0.7326, 0.0268], ["B", 0.1207, 0.3743, 0.2337], ["B", 0.3757, 0.6864, 0.1303], ["B", 0.4138, 0.0425, 0.9629], ["B", 0.0427, 0.7284, 0.3711], ["O", 0.0407, 0.0497, 0.4608], ["O", 0.1423, 0.4634, 0.3107], ["Mg", 0.375, 0.8162, 0.8822], ["O", 0.7107, 0.6346, 0.8924], ["O", 0.9178, 0.69, 0.7058], ["O", 0.3135, 0.5806, 0.1419], ["B", 0.0978, 0.2872, 0.6369], ["O", 0.5489, 0.6271, 0.4831], ["O", 0.0321, 0.8729, 0.5726], ["Mg", 0.8245, 0.9705, 0.0914], ["O", 0.8953, 0.231, 0.3601], ["O", 0.4428, 0.1363, 0.6651], ["O", 0.0619, 0.3204, 0.5302], ["O", 0.1958, 0.5785, 0.5247], ["Mg", 0.8263, 0.7053, 0.3573], ["B", 0.4643, 0.437, 0.7858], ["Mg", 0.7267, 0.9888, 0.508], ["Mg", 0.4812, 0.6527, 0.7454], ["O", 0.6893, 0.2249, 0.7592], ["O", 0.9612, 0.7314, 0.903], ["Mg", 0.5372, 0.167, 0.8109], ["Mg", 0.0718, 0.6822, 0.601], ["Mg", 0.1853, 0.4043, 0.4617], ["O", 0.0402, 0.1942, 0.6837], ["O", 0.6248, 0.0129, 0.8408], ["O", 0.9827, 0.6868, 0.2603], ["O", 0.3067, 0.8255, 0.5316], ["O", 0.4472, 0.1584, 0.9637], ["O", 0.1388, 0.028, 0.1937], ["Mg", 0.4112, 0.7778, 0.4025], ["B", 0.5205, 0.1008, 0.5795], ["Mg", 0.5981, 0.8781, 0.7146], ["O", 0.2232, 0.4272, 0.9441], ["O", 0.5547, 0.4551, 0.131], ["O", 0.4277, 0.3231, 0.7993], ["O", 0.3496, 0.3473, 0.484], ["Mg", 0.1101, 0.4441, 0.8167], ["O", 0.8207, 0.5231, 0.0815], ["Mg", 0.9453, 0.1936, 0.5191], ["O", 0.7343, 0.4136, 0.6934], ["Mg", 0.9005, 0.4172, 0.9616], ["B", 0.8, 0.4981, 0.1966], ["Mg", 0.4674, 0.2529, 0.3776], ["O", 0.1129, 0.631, 0.7692], ["Mg", 0.7989, 0.0717, 0.7274], ["Mg", 0.8193, 0.6983, 0.0161], ["O", 0.1866, 0.3476, 0.6914], ["O", 0.4169, 0.8222, 0.7048], ["B", 0.4202, 0.0036, 0.2866], ["O", 0.0472, 0.8616, 0.3657], ["O", 0.2161, 0.2454, 0.0458], ["O", 0.0453, 0.3165, 0.938], ["O", 0.4597, 0.4858, 0.6782], ["O", 0.384, 0.1243, 0.2768], ["O", 0.1965, 0.8041, 0.86], ["O", 0.7965, 0.8604, 0.4226], ["O", 0.9434, 0.0714, 0.1521], ["Mg", 0.3433, 0.5499, 0.9648], ["O", 0.7846, 0.9087, 0.9313], ["B", 0.6299, 0.7224, 0.9341], ["B", 0.9958, 0.7637, 0.1691], ["B", 0.5597, 0.373, 0.2169], ["Mg", 0.7014, 0.2739, 0.5704], ["O", 0.1023, 0.4183, 0.1208], ["O", 0.1286, 0.2591, 0.265], ["O", 0.6672, 0.0308, 0.0472], ["O", 0.6451, 0.7498, 0.0483], ["O", 0.7497, 0.5829, 0.2677], ["B", 0.2082, 0.6926, 0.8153], ["Mg", 0.671, 0.5133, 0.3979], ["O", 0.258, 0.9676, 0.6857], ["B", 0.8242, 0.3261, 0.3442], ["O", 0.6319, 0.6851, 0.6665], ["O", 0.8283, 0.3848, 0.2361], ["B", 0.2357, 0.6265, 0.4272], ["O", 0.7702, 0.9004, 0.6718], ["O", 0.8026, 0.1312, 0.5715], ["O", 0.5468, 0.7706, 0.8655], ["B", 0.0359, 0.9285, 0.4676], ["Mg", 0.8807, 0.8591, 0.7978], ["O", 0.0725, 0.0131, 0.9978], ["O", 0.9597, 0.014, 0.7879], ["B", 0.643, 0.6542, 0.5535], ["O", 0.5305, 0.4239, 0.3302], ["O", 0.7524, 0.6342, 0.5087], ["Mg", 0.7751, 0.58, 0.7348], ["O", 0.3149, 0.637, 0.8176], ["O", 0.498, 0.5048, 0.8803], ["Mg", 0.3518, 0.2893, 0.644], ["Mg", 0.4215, 0.504, 0.5146], ["Mg", 0.0169, 0.1313, 0.2973], ["Mg", 0.441, 0.548, 0.2554], ["Mg", 0.0768, 0.8416, 0.9705], ["O", 0.2277, 0.1347, 0.814], ["Mg", 0.1474, 0.589, 0.197], ["O", 0.9794, 0.6817, 0.4595], ["B", 0.7254, 0.3392, 0.7853], ["O", 0.9484, 0.5256, 0.8356], ["O", 0.7477, 0.3732, 0.8974], ["Mg", 0.8543, 0.7861, 0.565], ["B", 0.1457, 0.3475, 0.0169], ["O", 0.5326, 0.9735, 0.2556], ["O", 0.1699, 0.6968, 0.3516], ["O", 0.3708, 0.9902, 0.8605], ["Mg", 0.0764, 0.0175, 0.662], ["O", 0.343, 0.9184, 0.3177], ["Mg", 0.6445, 0.4875, 0.9859]]}, "run_times": ["r²SCAN and HSE06 on the channel's crystal in our DFT code (8 atoms): 8 s on 16 vCPUs (Intel Xeon).", "melt, quench and vibrations of the glass with PET-MAD, 6 runs (132 atoms): 3,853 to 4,611 s each on 4 vCPUs (AMD EPYC).", "r²SCAN relaxation of the glass in our DFT code, 6 runs (132 atoms): 146 to 517 s each on 16 vCPUs (AMD EPYC, Intel Xeon).", "levels of the glass in our DFT code, once with HSE06 and twice with dielectric-dependent PBE0, 6 runs (132 atoms): 343 to 592 s each on 16 vCPUs (Intel Xeon).", "melt and quench of the insulator on the channel with PET-MAD, 10 runs (301 atoms): 1,231 to 1,827 s each on 16 vCPUs (AMD EPYC).", "r²SCAN relaxation of the stack in our DFT code, 10 runs (397 atoms): 206 to 547 s each on 16 vCPUs (Intel Xeon)."]}